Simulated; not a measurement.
{"formula": "BiCuS2", "space_group": "Pnma", "property": "point defect", "of": {"defect": "S vacancy", "site": ["S", "4c", 0.377, 0.25, 0.6804]}, "method": {"name": "r²SCAN+rVV10 supercell at one k-point, searched from several starting structures in PBEsol, corrected for its size, and set against HSE06's band edges", "program": "VASP 6.6.1, with our DFT code for the band edges and the permittivity, and pydefect 0.10.1 for the correction", "known_error": "Seven anion vacancies' levels were 0.6 eV from measured ones on average; formation energies were 0.5 eV off for Schottky and Frenkel pairs, nearly all in halides, and a like calculation of neutral oxygen vacancies was 0.8 eV off."}, "notes": ["The remaining notes are on the crystal's structure and ground state.", "r²SCAN+rVV10 puts Cu's and Ag's filled d levels too high, so such a compound's gap is typically 0.6 to 1.1 eV too narrow, and can close.", "With spin–orbit coupling a gap in r²SCAN+rVV10 is usually too narrow, so it needn't be nearer the real one than the gap without."], "caution": "Some of these results are doubtful; see the notes after them.", "values": {"host_band_gap_eV": 1.3, "stable_charges": [0], "further_charges_may_be_stable": true, "transition_levels": [], "formation_energy_with_fermi_level_at_valence_band_top_eV": {"0": 1.48}, "formation_energy_with_fermi_level_in_mid_gap_eV": 1.48, "growth_for_these_energies": {"favours_the_defect": "most", "chemical_potentials_from_elements_at_0_K_eV": {"S": -0.69}, "in_equilibrium_with": ["elemental Cu", "solid Bi₂S₃ from the Materials Project"]}, "opposite_growth": {"chemical_potentials_from_elements_at_0_K_eV": {"S": -0.59}, "in_equilibrium_with": ["solid Bi₂S₃ from the Materials Project", "solid Cu₃S₂ (structure by analogy)"], "adds_to_formation_energy_eV": 0.11}}, "structure": {"cell": {"a": 6.18, "b": 3.891, "c": 14.362}, "sites": [["Bi", "4c", 0.2323, 0.25, 0.0623], ["Cu", "4c", 0.2443, 0.25, 0.8285], ["S", "4c", 0.1389, 0.25, 0.4011], ["S", "4c", 0.377, 0.25, 0.6804]], "relaxed_in": "r²SCAN+rVV10", "starting_structure": "a measured one from the Crystallography Open Database"}, "ground_state": {"method": "r²SCAN+rVV10", "program": "our DFT code", "energy_above_hull_meV_per_atom": 0, "magnetic_order": "none"}, "notes_on_the_results": {"notes": ["Charges from +2 to 0 were calculated, in a supercell of 64 atoms whose images lie 9.9 Å apart. There, at one mean-value k-point, away from Γ, VASP relaxed eight defect structures with PBEsol, and then, with r²SCAN+rVV10, the best at each charge that the defect held. A relaxation stops, often at its first step in the second functional, once it is predicted to gain under 4 meV more in the first or 8 meV in the second, and that gain is counted. One that runs out of steps may have up to 50 meV left. The size correction (after Kumagai and Oba) uses a static permittivity of 17 to 38 by axis. Of two sites it is on the one that is lowest at a charge of +2, by 0.06 eV in PBEsol. Its other charges were started only there, and on another site its levels may differ.", "Aligned by the mean electrostatic potential, HSE06's valence-band top lies 0.55 eV below r²SCAN+rVV10's, and its conduction-band bottom 0.03 eV above r²SCAN+rVV10's, whose gap is 0.72 eV with the supercell's settings. These values leave out spin–orbit coupling, which narrows the ground state's gap by 0.17 eV. Unless it is said below, a deep level stays put while those edges move, so its depth changes by that edge's shift.", "At a charge of +2, its 2 nearest Cu (at first 2.28 Å away) move about 0.5 Å outwards, and its 2 nearest Bi (at first 2.67 Å away) move about 0.2 Å outwards. At a charge of 0, its 2 nearest Cu (at first 2.28 Å away) move about 0.45 Å outwards, and its 2 nearest Bi (at first 2.67 Å away) move about 0.35 Å inwards.", "No run was made at a negative charge, since the search stops where PBEsol shows no level of the defect's own for more electrons, so such a state isn't ruled out. Not every starting structure settled in the search for a distortion that traps an electron at a charge of +2, so a lower state at a charge of +1 may have been missed.", "The charge +1 misses being stable by 0.53 eV. But its hole is taken to move with the valence-band top from r²SCAN to HSE06, which adds 0.55 eV, while those at +2 aren't, in much the same structure. So it may be stable, and its energy and levels aren't settled. Whether a charge more positive than 0 is stable isn't known, since that turns on an energy that this method can't give.", "These numbers aren't settled, and are only for information. With the Fermi level at the valence-band top, the formation energy came out at 0.41 eV at a charge of +2 and 1.47 eV at +1. Counted from the valence-band top, the runs put the level (+2/0) at 0.53 eV."]}, "run_times": {"this_property": ["Our DFT code, r²SCAN single point, 2 runs (16 atoms): 7 s (24 k-points) and 14 s (112 k-points) on 4 vCPUs (AMD EPYC).", "Our DFT code, r²SCAN single point with band energies, 2 runs (16 atoms, 80 k-points): 9 s (bands at 52 k-points) and 12 s (bands at 103 k-points) on 16 vCPUs (AMD EPYC).", "Our DFT code, r²SCAN single point with band energies, 2 runs (16 atoms): 16 s (80 k-points, bands at 22 k-points) and 18 s (64 k-points, bands at 4 k-points) on 4 vCPUs (AMD EPYC).", "Our DFT code, HSE06 single point with band energies (16 atoms, 64 k-points, bands at 5 k-points): 2.5 min on 32 vCPUs (AMD EPYC).", "Our DFT code, r²SCAN DFPT Γ-point phonons, permittivity and Born charges with their ground state (16 atoms, 80 k-points, 288-point k-mesh for the density and further k-points of its own for the field's response): 4.0 min on 16 vCPUs (AMD EPYC).", "pydefect, finite-size charge corrections, 7 runs: 2 to 4 s each on 4 vCPUs (AMD EPYC), summing to 21 s.", "Its runs, timed or not, include those on the perfect crystal, and any on an element, but not those behind its hull of competing phases."]}}